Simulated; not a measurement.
{"formula": "Al2HfO5", "space_group": "Cmcm", "property": "Seebeck coefficient against doping and temperature", "of": {"carriers": "electrons"}, "method": {"name": "Boltzmann equation at a constant relaxation time, on r²SCAN's bands with spin–orbit coupling", "program": "The DFT code and BoltzTraP2 26.3.1", "known_error": "In our only tests with gaps over 1 eV in r²SCAN, on three oxides and TiCoSb, whose gaps reach 2.2 eV, it fell short of all 14 measured coefficients, typically by a third. Our checks add no k-points between the lines that a note describes, so a value can occasionally be off by several times what they show, above all where many bands cross near an edge, as in a supercell."}, "notes": ["Each mass is that of one parabolic band with as many electrons and the same conductivity or Seebeck coefficient.", "The values without an axis are for grains of all orientations side by side.", "While one sign of carrier conducts, the coefficient depends on how the relaxation time changes with energy, and not on its length. The second set of values has scattering in proportion to the density of states, which in doped crystals missed measurements by more, nearly always falling short, and sometimes had the wrong sign.", "The highest power factor is sought among the dopings of 10¹⁷ to 10²¹ per cm³ that give the coefficient the carriers' own sign, and leave the Fermi level within 0.5 eV of the gap.", "Doping only moves the Fermi level in the static crystal's bands, which is crude at 10²¹ per cm³. Phonon drag and polarons are left out, and whether the crystal can be so doped or so heated isn't calculated.", "The remaining notes are on the crystal's structure and ground state.", "The gap in r²SCAN is typically 20 to 30% too narrow, by our tests."], "structure": {"cell": {"a": 3.634, "b": 9.515, "c": 10.216}, "sites": [["Al", "8f", 0, 0.1368, 0.0474], ["Hf", "4c", 0, 0.8119, 0.25], ["O", "4c", 0, 0.2224, 0.25], ["O", "8f", 0, 0.0403, 0.6127], ["O", "8f", 0, 0.3102, 0.5618]], "relaxed_in": "r²SCAN", "starting_structure": "a calculated one from the Materials Project"}, "values": {"net_doping_per_cm3": [1e+18, 1e+19, 1e+20, 1e+21], "seebeck_coefficient_microvolt_per_K": {"300 K": [-632, -435, -242, -72], "600 K": [-708, -510, -312, -124], "900 K": [-752, -554, -356, -165]}, "seebeck_coefficient_with_scattering_by_density_of_states_microvolt_per_K": {"300 K": [-543, -349, -182, -62], "600 K": [-665, -467, -274, -100], "900 K": [-712, -514, -317, -125]}, "seebeck_coefficient_by_axis_microvolt_per_K": {"a": {"300 K": [-642, -444, -250, -79], "600 K": [-717, -519, -322, -132], "900 K": [-761, -562, -365, -173]}, "b": {"300 K": [-601, -404, -215, -71], "600 K": [-695, -497, -301, -125], "900 K": [-748, -549, -352, -166]}, "c": {"300 K": [-626, -429, -236, -53], "600 K": [-689, -491, -293, -98], "900 K": [-728, -529, -331, -138]}}, "conductivity_over_relaxation_time_1e18_per_ohm_m_s": {"300 K": [0.022, 0.22, 2.2, 19], "600 K": [0.019, 0.19, 1.9, 17], "900 K": [0.017, 0.17, 1.6, 15]}, "conductivity_over_relaxation_time_by_axis_1e18_per_ohm_m_s": {"a": {"300 K": [0.04, 0.4, 3.9, 38], "600 K": [0.037, 0.37, 3.7, 35], "900 K": [0.034, 0.34, 3.3, 31]}, "b": {"300 K": [0.0084, 0.084, 0.76, 5.3], "600 K": [0.0062, 0.061, 0.6, 5.0], "900 K": [0.0051, 0.051, 0.5, 4.4]}, "c": {"300 K": [0.018, 0.18, 1.8, 14], "600 K": [0.014, 0.14, 1.4, 11], "900 K": [0.011, 0.11, 1.1, 9.0]}}, "fermi_level_above_the_conduction_band_bottom_eV": {"300 K": [-0.12, -0.06, 0.01, 0.12], "600 K": [-0.3, -0.18, -0.06, 0.1], "900 K": [-0.5, -0.32, -0.14, 0.07]}, "conductivity_mass_in_electron_masses": {"300 K": [1.3, 1.3, 1.3, 1.5], "600 K": [1.5, 1.5, 1.5, 1.6], "900 K": [1.7, 1.7, 1.7, 1.9]}, "seebeck_mass_in_electron_masses": {"300 K": [2.9, 2.9, 3.0, 2.5], "600 K": [2.6, 2.6, 2.6, 2.4], "900 K": [2.5, 2.5, 2.5, 2.3]}, "highest_power_factor_over_relaxation_time_1e10_W_per_m_K2_s": {"300 K": 15, "600 K": 29, "900 K": 41}, "doping_at_that_power_factor_per_cm3": {"300 K": 3e+20, "600 K": 5e+20, "900 K": 9e+20}, "seebeck_coefficient_at_that_power_factor_microvolt_per_K": {"300 K": -158, "600 K": -172, "900 K": -174}, "gap_of_these_bands_eV": 5.82}, "ground_state": {"method": "r²SCAN", "program": "dft", "energy_above_hull_meV_per_atom": 96, "magnetic_order": "none"}, "notes_on_the_results": {"notes": ["The bands have a gap of 5.82 eV, against a gap of 5.82 eV without spin–orbit coupling.", "Within 0.3 eV of their bottom, the conduction bands have minima at Γ (one valley) and at the zone-boundary point k = (0.5, 0.5, 0) (2 valleys, 0.01 eV higher). Here k is in the reciprocal axes of the conventional cell. Valleys with a barrier of under 15 meV between them count as one. Where two bands cross, the interpolation can make the crossing look like a valley.", "The sums count the calculated bands' states within 1.2 eV of the band edges, with BoltzTraP2's limit on the Fermi function's argument (fd._FD_XMAX) set to 60. For the second set, our script finds the mean squared velocity at each energy in bins of 0.005 meV, on up to eight randomly shifted k-meshes.", "BoltzTraP2 interpolated the bands from 456 k-points that symmetry leaves distinct, and misses further points near the edges by about 2 meV. The crystal's lattice planes lie up to 10.2 Å apart, so each k-point near a band edge was put on a line of 12 across the zone, at right angles to those planes. As a check, the sums were repeated with lines of half as many, and with a Fourier series that is smoother from one line to the next, each time with other random shifts. That changes the given tables of Seebeck coefficients and conductivities by 3% or less, with a coefficient's size taken as at least 86 μV/K and at most 500."]}, "run_times": {"this_property": ["r²SCAN+SOC single point with band energies, 3 runs (16 atoms, 80 k-points): from 11 s (bands at 21 k-points) to 27 s (bands at 122 k-points) on 16 vCPUs (AMD EPYC), summing to 54 s.", "r²SCAN+SOC single point with band energies, 2 runs (16 atoms, 80 k-points): 27 s (bands at 150 k-points) and 67 s (bands at 149 k-points) on 16 vCPUs (Intel Xeon).", "BoltzTraP2, band interpolation and Boltzmann transport, 3 runs (16 atoms, 16 bands): from 37 s (277 irreducible k-points) to 44 s (456 irreducible k-points) on 4 vCPUs (AMD EPYC), summing to 2.0 min.", "BoltzTraP2, band interpolation and search for valleys (16 atoms, 16 bands, 163 irreducible k-points): 4 s on 4 vCPUs (AMD EPYC).", "Together these used 48 vCPU-minutes."]}}